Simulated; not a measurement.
{"formula": "Sr2ThF8", "space_group": "I4/mmm", "property": "orbital make-up of the electronic states", "method": {"name": "r²SCAN, with Löwdin's projections of the states", "program": "our DFT code", "known_error": "In our tests on 61 crystals, our DFT code and VASP agreed within 0.05 eV on a centre and 1 point on a share nine times in ten, but another choice of orbitals often changes a share by 10 to 60% of itself, and typically moves a centre by 0.1 eV, or by 0.3 for an early metal's d and 0.7 for a metal's p."}, "notes": ["Our DFT code projects the states on free atoms' orbitals, made orthogonal by Löwdin's method, and our own script averages over energy, so counts and shares are approximate.", "A shell's centre is the mean energy of the middle 80% of its filled states, over all its element's atoms, and its marks are the means around their 10% and 90% points. Its count includes its share of the bonds, so a formally empty shell has one too.", "What a shell has below the lowest energy that is counted, as in the 2s bands of N, O and F, is left out, so its count can be short.", "Energies are from the valence-band top, and states are counted down to −12 eV. A shell may have gaps between its marks, so its centre is a mean and needn't be a level. Weight in a distant band can pull a mark far out, and the centre too.", "The shares of the highest filled and the lowest empty state are means over any states that are degenerate with them. Those within 0.3 eV can differ, since a flatter band nearby can outweigh that state.", "In reality the 5f states of Th are much changed by spin–orbit coupling and by correlation, which are left out, so their figures are only a rough guide.", "The rest of the states lies in shells that aren't named, such as most elements' outer s, or in no orbital, as between the atoms. Most metals' empty p shells aren't projected on, so their neighbours' counts and shares take in part of that weight.", "The empty d shell of Sr is projected on for the shares, and not for the counts.", "The d shells of Sr and Th are wide enough to take in part of the neighbours' states, so their weight in the filled states can be too high.", "The f shell of Th is empty in the free atom, so its count is mixed in from other states, and its weight in the filled states depends much on the projection.", "r²SCAN puts the empty f levels of Th too low, so their share of the lowest empty states can be too high.", "These states are calculated without spin–orbit coupling, which would split Th 5f and Th 6d.", "The remaining notes are on the crystal's structure and ground state.", "The gap of a halide in r²SCAN is typically 25 to 35% too narrow, by our tests."], "values": {"filled_shells": {"Th 6d": {"electrons_per_atom": 1.1, "centre_eV": -2.14, "lower_mark_eV": -2.4, "upper_mark_eV": -1.7}, "Th 5f": {"electrons_per_atom": 0.6, "centre_eV": -1.18, "lower_mark_eV": -1.8, "upper_mark_eV": -0.4}, "F 2p": {"electrons_per_atom": 5.6, "centre_eV": -1.12, "lower_mark_eV": -2.2, "upper_mark_eV": -0.3}}, "shares_within_0.3_eV_of_the_valence_band_top_percent": {"F 2p": 98, "the rest": 1}, "shares_within_0.3_eV_of_the_conduction_band_bottom_percent": {"Th 5f": 93, "F 2p": 4, "Sr 4d": 2, "the rest": 1}, "shares_of_the_highest_filled_state_percent": {"F 2p": 100}, "shares_of_the_lowest_empty_state_percent": {"Th 5f": 87, "Sr 4d": 8, "F 2p": 4, "the rest": 1}}, "structure": {"cell": {"a": 5.88, "c": 11.22}, "sites": [["Sr", "4d", 0, 0.5, 0.25], ["Th", "2a", 0, 0, 0], ["F", "16m", 0.224, 0.224, 0.1258]], "relaxed_in": "r²SCAN", "starting_structure": "a calculated one, made by putting other elements into a structure from the Materials Project or the Crystallography Open Database and relaxing it with the learned potential PET-OMat"}, "ground_state": {"method": "r²SCAN", "program": "our DFT code", "energy_above_hull_meV_per_atom": 63, "magnetic_order": "none"}, "run_times": {"this_property": ["Our DFT code, r²SCAN single point with density of states, 2 runs (11 atoms, 5×5×5 k-mesh, 11×11×11 k-mesh for the density of states): 16 to 20 s each on 16 vCPUs (Intel Xeon).", "Of these, the runs added for the analysis of the shells (methods run: r²SCAN) used 5.3 vCPU-minutes.", "Of these, the runs added for the analysis of the band edges (methods run: r²SCAN) used 4.3 vCPU-minutes.", "A calculation may also rest on runs that weren't added for it."]}}